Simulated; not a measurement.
{"formula": "V5O9", "space_group": "P-1", "property": "relaxed structure and formation energy", "method": {"name": "r²SCAN", "program": "dft", "known_error": "On oxides and halides in our tests, it missed measured formation enthalpies by 0.07 eV per atom and volumes by 1% on average."}, "notes": ["A learned potential took the relaxation's first steps, and DFT finished it. No distortion of lower symmetry was looked for, except any that an order of spins or orbitals brings, so the crystal may be unstable against one.", "The hull is built from a list of measured and predicted phases of these elements, in the same method. Most of those were relaxed by a learned potential and then loosely by DFT, which in a few left the potential's cell as it was.", "In our tests the cohesive energies of 22 transition metals missed by 0.4 eV per atom on average, and a compound carries its elements' errors in proportion.", "The states at the Fermi level are averaged over about 0.1 eV.", "A label such as V1 counts that element's sites, in the structure's order.", "The formation energy is relative to bcc V and O₂ molecules.", "Our list of phases has no other structure of this formula, so none was compared.", "Without a U, r²SCAN can turn an insulating oxide or halide with moments into a metal.", "r²SCAN can give a metal moments that are too large, or that the real one lacks, and can choose the wrong order."], "values": {"formation_energy_eV_per_atom": -2.67, "energy_above_hull_meV_per_atom": 0, "cohesive_energy_eV_per_atom": 6.16, "band_gap_eV": 0.0, "states_at_fermi_level_per_eV_per_atom": 0.27, "unenhanced_sommerfeld_coefficient_mJ_per_K2_per_mol_of_atoms": 0.63, "density_g_per_cm3": 4.74, "volume_Å3_per_atom": 9.97, "magnetic_order": "ferromagnetic", "kind_of_order_is_decided_in_this_method": true, "net_moment_μB_per_formula_unit": 7.0, "dimensions_of_bonding": 3, "is_polar": false, "nearest_neighbours_Å": {"V–O": 1.75}, "neighbours": {"V1, V2, V3, V4, V5 and V6": "6 O at 1.75 to 2.14 Å [VO₆ octahedron, uneven bonds, angles 76 to 108°]", "O1, O2, O3, O5 and O7": "3 V at 1.75 to 2.10 Å", "O4": "3 V (1 at 1.86, 1 at 1.89 and 1 at 1.96 Å)", "O6 and O8": "4 V at 1.96 to 2.14 Å", "O9": "4 V at 1.96 to 2.12 Å"}, "shortest_distances_of_other_pairs_Å": {"V–V": 2.77}, "lowest_mixture_of_other_formulas": [{"formula": "V6O11", "space_group": "P-1", "share_of_atoms": 0.607, "formation_energy_eV_per_atom": -2.664, "structure_is_from": "the Materials Project"}, {"formula": "V4O7", "space_group": "P-1", "share_of_atoms": 0.393, "formation_energy_eV_per_atom": -2.674, "structure_is_from": "the Materials Project"}], "energy_above_that_mixture_meV_per_atom": -1}, "measured": ["Measured at an unlisted temperature: a = 5.472 Å, b = 7.002 Å, c = 8.352 Å, α = 69.50°, β = 75.09° and γ = 71.01° (Journal of Solid State Chemistry, 1991; COD 1008536). The relaxed volume is 0.2% smaller. In the measured cell, the relaxed fractional coordinates put every atom within 0.04 Å of its measured place.", "The measured enthalpy of formation is −2.512 eV per atom, at 298 K, taken here to be of the form with space group P-1 (quoted by Yang et al., Calphad: Computer Coupling of Phase Diagrams and Thermochemistry, 2015).", "A measured enthalpy of formation is usually for about 298 K, and from the elements in their standard states. It includes zero-point motion and the heat that the compound and its elements take up from 0 K, which a calculated formation energy leaves out.", "Measured: band gap 0.2 eV.", "Measured: formation enthalpy -3393 kJ/mol (powder, 298.15 K, combustion calorimetry).", "Measured: formation enthalpy -3380.4 kJ/mol (298 K).", "Measured: volume 10.00 Å³/atom (diffraction).", "Measured: volume 10.09 Å³/atom (diffraction)."], "structure": {"cell": {"a": 5.484, "b": 6.984, "c": 8.364, "alpha": 69.44, "beta": 74.99, "gamma": 70.58}, "sites": [["V", "1a", 0, 0, 0], ["V", "1c", 0, 0.5, 0], ["V", "2i", 0.2769, 0.1786, 0.5766], ["V", "2i", 0.28, 0.677, 0.5785], ["V", "2i", 0.3424, 0.666, 0.2016], ["V", "2i", 0.3502, 0.1569, 0.205], ["O", "2i", 0.0274, 0.6863, 0.7593], ["O", "2i", 0.059, 0.705, 0.419], ["O", "2i", 0.0894, 0.6921, 0.0788], ["O", "2i", 0.2581, 0.9654, 0.1392], ["O", "2i", 0.2853, 0.9918, 0.7999], ["O", "2i", 0.312, 0.9694, 0.46], ["O", "2i", 0.375, 0.3478, 0.9779], ["O", "2i", 0.4068, 0.3507, 0.3234], ["O", "2i", 0.4197, 0.3656, 0.6337]], "relaxed_in": "r²SCAN", "before_relaxation": {"source": "a measured one from the Crystallography Open Database", "space_group": "P-1", "cell": {"a": 5.472, "b": 7.002, "c": 8.352, "alpha": 69.5, "beta": 75.09, "gamma": 71.01}, "sites": [["V", "1a", 0, 0, 0], ["V", "1c", 0, 0.5, 0], ["V", "2i", 0.2776, 0.1763, 0.5753], ["V", "2i", 0.2829, 0.6731, 0.5795], ["V", "2i", 0.3466, 0.6634, 0.203], ["V", "2i", 0.35, 0.1549, 0.208], ["O", "2i", 0.0272, 0.6879, 0.7593], ["O", "2i", 0.063, 0.7005, 0.4184], ["O", "2i", 0.085, 0.6939, 0.0793], ["O", "2i", 0.2566, 0.9657, 0.1373], ["O", "2i", 0.2822, 0.9892, 0.8004], ["O", "2i", 0.3109, 0.9667, 0.4596], ["O", "2i", 0.3743, 0.3509, 0.977], ["O", "2i", 0.4056, 0.3499, 0.3226], ["O", "2i", 0.4173, 0.3655, 0.6333]]}}, "notes_on_the_results": {"notes": ["The relaxed crystal is itself among the listed phases, and the Materials Project or the COD lists a sample in its space group."]}, "run_times": {"relaxation_and_ground_state": ["The learned potential PET-OMat, first guess at the structure, which DFT may not use (28 atoms): 11 s on 4 vCPUs (AMD EPYC).", "r²SCAN single point, 56 runs: from 13 s (28 atoms, 100 k-points, light settings) to 16 min (56 atoms, 189 k-points, spin-polarised) on 16 vCPUs, summing to 1.8 h.", "r²SCAN relaxation, 6 runs (spin-polarised): from 7.2 min (28 atoms, 140 k-points, 15 steps) to 20 min (56 atoms, 80 k-points, 9 steps) on 16 vCPUs, summing to 76 min.", "r²SCAN single point with band energies, 3 runs (28 atoms, 378 k-points, spin-polarised): from 2.3 min (bands at 37 k-points) to 3.9 min (bands at 202 k-points) on 16 vCPUs (AMD EPYC), summing to 9.7 min.", "Together these used 52 vCPU-hours."]}}